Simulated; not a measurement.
{"formula": "Ni3Pd", "space_group": "Pm-3m", "property": "band gap", "method": {"name": "HSE06, without phonons or spin–orbit coupling", "program": "dft", "known_error": "In our tests HSE06 closed several narrow gaps, of up to 0.3 eV, and an optical one of 0.75 eV. A zero can also be false where the real crystal has a lower symmetry."}, "notes": ["The remaining notes are on the crystal's structure and ground state.", "r²SCAN can give a metal moments that are too large, or that the real one lacks, and can choose the wrong order."], "values": {"band_gap_eV": 0.0}, "structure": {"cell": {"a": 3.608}, "sites": [["Ni", "3c", 0, 0.5, 0.5], ["Pd", "1a", 0, 0, 0]], "relaxed_in": "r²SCAN", "starting_structure": "a calculated one from the Alexandria database"}, "ground_state": {"method": "r²SCAN", "program": "dft", "energy_above_hull_meV_per_atom": 44, "band_gap_eV": 0.0, "magnetic_order": "ferromagnetic"}, "notes_on_the_results": {"notes": ["Neither spin has a gap at the Fermi level in HSE06."]}, "run_times": {"this_property": ["HSE06 single point with band energies (4 atoms, 500 k-points, bands at 8 k-points, spin-polarised): 3.0 min on 16 vCPUs (AMD EPYC).", "HSE06 single point (4 atoms, 500 k-points, spin-polarised): 24 s on 16 vCPUs (AMD EPYC).", "Together these used 54 vCPU-minutes."]}}